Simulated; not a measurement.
{"formula": "Mo2TeSeS2", "space_group": "P3m1", "property": "optical response and colour of a metal", "method": {"name": "r²SCAN+rVV10", "program": "dft", "known_error": "In our tests on 21 metals, its reflectance near 633 nm missed the measured one by 4 percentage points in the median, but by 19 to 28 in copper, TiN and AuAl₂, and in an earlier test by 38 in VN."}, "notes": ["The spectrum is that of independent particles, without local fields or spin–orbit coupling. The free electrons' damping isn't calculated, but taken as 0.1 eV. The transitions between bands are smeared by 0.1 eV, and their lifetimes, which would smooth peaks and dips, are left out.", "A reflectance is a flat surface's at normal incidence, and the colour is that of its mirror reflection in daylight. They and ε are means over polarisations. The film is free-standing and has that mean ε, and the sunlight is AM1.5G. The sphere is far smaller than the wavelength, and a value for a range is a mean over photon energy.", "Local fields would change ε most for light polarised perpendicular to its layers."], "caution": "Some of these results are doubtful; see the notes after them.", "structure": {"cell": {"a": 3.289, "c": 26.134}, "sites": [["Mo", "1a", 0, 0, 0], ["Mo", "1a", 0, 0, 0.4768], ["Mo", "1b", "1/3", "2/3", 0.2343], ["Mo", "1b", "1/3", "2/3", 0.743], ["Te", "1a", 0, 0, 0.6704], ["Te", "1a", 0, 0, 0.8157], ["Se", "1b", "1/3", "2/3", 0.4132], ["Se", "1b", "1/3", "2/3", 0.5404], ["S", "1a", 0, 0, 0.1762], ["S", "1a", 0, 0, 0.2925], ["S", "1b", "1/3", "2/3", 0.0581], ["S", "1b", "1/3", "2/3", 0.9418]], "relaxed_in": "r²SCAN+rVV10", "starting_structure": "a calculated one from the Alexandria database"}, "values": {"unscreened_plasma_energy_of_free_electrons_eV": null, "polarisation_of_plasmon_and_onset": "none, as they are those of the mean ε", "lowest_plasmon_eV": null, "interband_onset_eV": 0.98, "reflectance_percent": {"450 nm": 47, "550 nm": 43, "633 nm": 41, "650 nm": 41}, "permittivity_at_633_nm": {"ε1": 18, "ε2": 8.9}, "interband_ε2": {"0.5 eV": 0.02, "0.75 eV": 0.07, "1 eV": 1.3, "1.25 eV": 3.3, "1.5 eV": 4.9, "2 eV": 8.9, "3 eV": 14, "5 eV": 14}, "colour_CIELAB": {"L*": 71, "a*": 0, "b*": -4, "C*": 4}, "sunlight_absorbed_by_an_opaque_piece_percent": 60, "daylight_through_a_10_nm_film_percent": 29, "width_of_hyperbolic_range_eV": 0.0, "absorption_of_a_small_sphere_in_water_um2_per_um3": {"400 to 700 nm": 6.0, "700 to 1350 nm": 0.97}, "mean_interband_ε2_from_800_to_2500_nm": 1.9}, "ground_state": {"method": "r²SCAN+rVV10", "program": "dft", "energy_above_hull_meV_per_atom": 56, "magnetic_order": "none"}, "notes_on_the_results": {"notes": ["In this method it is a semimetal, whose few free carriers depend on how the Fermi level is smeared. Their plasma energy comes out about 0.6 eV (0.8 across c and 0.0 along c), which is too rough to count as a value, and the plasmon gets none either.", "Up to 8 eV, the mean ε₂ of the transitions between bands has local peaks of 19 at 2.7 eV and 15 at 4.6 eV. It first reaches 1 at 0.98 eV.", "At 633 nm, by axis, ε is 21 + 12i across c and 13 + 2.3i along c. Depending on the polarisation, it reflects 45% across c and 32% along c, a contrast of 13 points.", "The absorption of a small sphere of it in water has no strong, clear peak between 0.5 and 5 eV, but rises to 35 μm² per μm³ by 5 eV. The sphere's plasmon needs ε₁ near −3.5 and a small ε₂.", "From 6.74 eV to 7.87 eV, ε₁ is negative for one polarisation and positive for another, and that is the widest of several such stretches. But to count as hyperbolic it has to be larger in size than ε₂ in both, and no such range is 0.05 eV wide. Within that stretch it comes nearest at 7.60 eV, where ε is −1.7 + 3.7i across c and 3.4 + 7.1i along c.", "The remaining notes are on the crystal's structure and ground state.", "The ground state's bands, in r²SCAN+rVV10, touch or overlap only slightly, and that functional can close a real gap."]}, "run_times": {"this_property": ["r²SCAN+rVV10 single point with independent-particle optics (12 atoms, 338 k-points, 91 empty bands): 27 min on 16 vCPUs (AMD EPYC)."]}}